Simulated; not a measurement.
{"formula": "BaSiP2", "space_group": "C2/c", "property": "relaxed structure and formation energy", "method": {"name": "r²SCAN+rVV10", "program": "dft", "known_error": "On compounds with a large volume per atom in our tests, it missed measured formation enthalpies by 0.06 eV per atom and volumes by 1.7% on average. Its competing phases and elements may have used any of our builds. Put on one zero, their energies agreed within 0.13 meV per atom in nine of ten, but about one magnetic run in fifty ended in another state."}, "notes": ["A learned potential took the relaxation's first steps, and DFT finished it. No distortion of lower symmetry was looked for, except any that an order of spins or orbitals brings, so the crystal may be unstable against one.", "The hull is built from a list of measured and predicted phases of these elements, in the same method. Most of those were relaxed by a learned potential and then loosely by DFT, which in a few left the potential's cell as it was.", "A label such as Ba1 counts that element's sites, in the structure's order.", "The formation energy is relative to bcc Ba, diamond Si and black P (measured enthalpies usually start from red P or else from white P, which lies higher)."], "caution": "Some of these results are doubtful; see the notes after them.", "structure": {"cell": {"a": 10.402, "b": 10.402, "c": 14.737, "beta": 100.17}, "sites": [["Ba", "8f", 0.0362, 0.1872, 0.3944], ["Ba", "8f", 0.2148, 0.4379, 0.1097], ["Si", "8f", 0.1029, 0.1887, 0.6666], ["Si", "8f", 0.1446, 0.4362, 0.8334], ["P", "4e", 0, 0.4313, 0.25], ["P", "4e", 0, 0.9436, 0.25], ["P", "8f", 0.0442, 0.3128, 0.9275], ["P", "8f", 0.2065, 0.0623, 0.5754], ["P", "8f", 0.2438, 0.1878, 0.2498]], "relaxed_in": "r²SCAN+rVV10", "before_relaxation": {"source": "a calculated one from the Alexandria database", "space_group": "C2/c", "cell": {"a": 10.516, "b": 10.516, "c": 14.832, "beta": 100.22}, "sites": [["Ba", "8f", 0.0361, 0.1868, 0.3952], ["Ba", "8f", 0.2145, 0.4382, 0.1099], ["Si", "8f", 0.1032, 0.1889, 0.6673], ["Si", "8f", 0.1443, 0.4364, 0.8327], ["P", "4e", 0, 0.431, 0.25], ["P", "4e", 0, 0.9432, 0.25], ["P", "8f", 0.0435, 0.3135, 0.9266], ["P", "8f", 0.2067, 0.0625, 0.5764], ["P", "8f", 0.2438, 0.1877, 0.2496]]}}, "values": {"formation_energy_eV_per_atom": -0.895, "energy_above_hull_meV_per_atom": 0, "cohesive_energy_eV_per_atom": 4.43, "band_gap_eV": 0.99, "gap_is_direct": false, "least_direct_gap_eV": 1.0, "density_g_per_cm3": 3.85, "volume_Å3_per_atom": 24.53, "magnetic_order": "none", "dimensions_of_bonding": 3, "is_polar": false, "nearest_neighbours_Å": {"Si–P": 2.24, "Ba–P": 3.17}, "neighbours": {"Ba1": "8 P (6 at 3.17 to 3.29 and 2 at 3.70 to 3.71 Å) and 2 Ba at 3.67 and 3.68 Å", "Ba2": "8 P (6 at 3.22 to 3.30 and 2 at 3.71 to 3.72 Å), 2 Ba at 3.67 and 3.68 Å and 2 Si at 3.74 Å", "Si1 and Si2": "4 P at 2.24 to 2.28 Å [SiP₄ tetrahedron, angles 107 to 115°]", "P1, P2 and P5": "2 Si at 2.24 Å (104° apart) and 4 Ba at 3.29 to 3.30 Å", "P3 and P4": "2 Si at 2.27 to 2.28 Å (106 to 109° apart) and 4 Ba (2 at 3.17 to 3.25 and 2 at 3.70 to 3.72 Å)"}, "shortest_distances_of_other_pairs_Å": {"Si–Si": 3.53}, "lowest_mixture_of_other_formulas": [{"formula": "Ba3Si4P6", "space_group": "P2_1/m", "share_of_atoms": 0.65, "formation_energy_eV_per_atom": -0.829, "structure_is_from": "the Materials Project"}, {"formula": "Ba2SiP4", "space_group": "I-42d", "share_of_atoms": 0.35, "formation_energy_eV_per_atom": -0.971, "structure_is_from": "our own calculations"}], "energy_above_that_mixture_meV_per_atom": -17}, "notes_on_the_results": {"notes": ["Through its 8 P, Ba1 shares faces with 3 Ba, edges with 6 Ba and 5 Si, and corners with 2 Ba and 6 Si. Through its 8 P, Ba2 shares faces with 2 Ba, edges with 6 Ba and 7 Si, and corners with 6 Ba and 2 Si. Through its 4 P, each Si shares edges with 6 Ba, and corners with 4 Ba and 4 Si (Si–P–Si 104 to 109°).", "An estimate puts this formula's other structure higher. It rests on a stored DFT result in the DFT code's r²SCAN, shifted by a fit to the scale of the DFT code's r²SCAN+rVV10. Only the shift depends on a structure that a learned potential relaxed. The nearest is in space group I-42d, and is estimated to lie about 35 meV per atom higher.", "The relaxed crystal is itself among the listed phases, one from Alexandria.", "No moments survive from a start with parallel spins.", "The band gap is indirect, from a point near k = (0.27, 0.3, −0.07) to Γ. At their nearest, the two edges' k-points lie 0.25 Å⁻¹ apart. The least direct gap lies at Γ. Here k is in the reciprocal axes of the conventional cell.", "At its size, the gap in r²SCAN+rVV10 is typically 20 to 40% too narrow, by our tests, and can be under half the real one."]}, "run_times": {"relaxation_and_ground_state": ["The learned potential PET-MAD, first guess at the structure, which DFT may not use (32 atoms): 14 s on 4 vCPUs (AMD EPYC).", "r²SCAN+rVV10 single point, 2 runs (32 atoms): 13 s (48 k-points) and 14 s (16 k-points, spin-polarised) on 16 vCPUs (AMD EPYC).", "r²SCAN+rVV10 relaxation (32 atoms, 24 k-points, 5 steps): 15 s on 16 vCPUs (AMD EPYC).", "r²SCAN+rVV10 single point with band energies, 2 runs (32 atoms, 30 k-points): 22 s (bands at 28 k-points) and 33 s (bands at 73 k-points) on 16 vCPUs (AMD EPYC).", "Together these used 27 vCPU-minutes."]}}